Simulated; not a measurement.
{"formula": "Cr5N6", "space_group": "P6_3/mcm", "property": "band gap", "method": {"name": "HSE06, without phonons or spin–orbit coupling", "program": "dft", "known_error": "In our tests on 44 magnetic insulators of 3d metals, HSE06 missed the measured gap, mostly an edge of absorption, by 0.7 eV on average, and was usually too wide."}, "notes": ["The least direct gap is taken within one spin.", "HSE06's band edges were sought on its k-mesh, at points where the ground state's bands lie at or near their edges, and where its own levels pointed to a narrower gap. So a place that symmetry doesn't fix is usually taken from those bands, and is only rough.", "HSE06 can open a false gap in a magnetic chalcogenide, pnictide or intermetallic compound of V, Cr, Fe, Co or Ni that is really a metal, or make a real gap far too wide: in one of our tests three times the measured one.", "Coordinates of k are in the reciprocal axes of the conventional cell.", "The remaining notes are on the crystal's structure and ground state.", "r²SCAN can give a metal moments that are too large, or that the real one lacks, and can choose the wrong order."], "caution": "Some of these results are doubtful; see the notes after them.", "values": {"band_gap_eV": 0.23, "gap_type": "indirect", "valence_top_at": "M", "conduction_bottom_at": "Γ", "least_direct_gap_eV": 0.43, "least_direct_gap_at": "near k = (0.1, 0, 0)"}, "structure": {"cell": {"a": 4.691, "c": 10.062}, "sites": [["Cr", "4d", "1/3", "2/3", 0], ["Cr", "6g", 0.3268, 0, 0.25], ["N", "12k", 0.3452, 0, 0.6318]], "relaxed_in": "r²SCAN", "starting_structure": "a calculated one from the Open Quantum Materials Database"}, "ground_state": {"method": "r²SCAN", "program": "dft", "energy_above_hull_meV_per_atom": 211, "band_gap_eV": 0.0, "magnetic_order": "ferrimagnetic", "kind_of_order_is_decided_in_this_method": false}, "notes_on_the_results": {"notes": ["Both edges belong to the spin of the positive moments.", "The moments change markedly in HSE06: one on Cr is 1.51 μB, against 0.67 μB in r²SCAN.", "The remaining notes are on the crystal's structure and ground state.", "The ground state's bands, in r²SCAN, touch or overlap only slightly, and that functional can close a real gap."]}, "run_times": {"this_property": ["HSE06 single point with band energies, 5 runs (22 atoms, 108 k-points, spin-polarised): from 2.4 min (bands at 1 k-point) to 4.3 min (bands at 10 k-points) on 16 vCPUs (AMD EPYC), summing to 16 min.", "PBEsol+U single point, 6 runs (22 atoms, 18 k-points, spin-polarised): 11 to 24 s each on 4 vCPUs (AMD EPYC), summing to 1.8 min.", "PBEsol+U search for the lowest filling of the orbitals (22 atoms, 18 k-points, spin-polarised, light settings): 39 s on 4 vCPUs (AMD EPYC).", "Together these used 4.3 vCPU-hours."]}}